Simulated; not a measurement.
{"formula": "BaSr2Al2As4", "space_group": "C2/m", "property": "effective masses", "method": {"name": "r²SCAN+rVV10 without spin–orbit coupling or phonons, as the bare bands' conductivity masses, averaged over each edge's carriers at 300 K", "program": "The DFT code and BoltzTraP2 26.3.1", "known_error": "In our tests against HSE06 with spin–orbit coupling, r²SCAN's mean masses were 8% off for the electrons of 12 semiconductors and 13% off for the holes of nine, which were mostly too light."}, "notes": ["A carrier's mass is the harmonic mean over directions.", "The distance to the next band is the least at one k-point, among the states within 0.1 eV of the edge.", "Coordinates of k are in the reciprocal axes of the conventional cell."], "caution": "The crystal's structure or ground state is in some doubt; see the notes after the results.", "values": {"electron_mass_mₑ": 0.34, "electron_masses_by_direction_mₑ": {"along b": 0.14, "at 20° from [10−1]": 0.88, "at 20° from [101]": 1.6}, "electron_density_of_states_mass_mₑ": 0.55, "effective_density_of_conduction_states_at_300_K_per_cm3": 1e+19, "conduction_bottom_at": "zone-boundary point k = (1, 0, 0)", "distance_to_the_next_conduction_band_eV": 0.67, "hole_mass_mₑ": 0.5, "hole_masses_by_direction_mₑ": {"at 9° from c": 0.3, "along b": 0.54, "at 9° from the normal to the bc plane": 1.2}, "hole_density_of_states_mass_mₑ": 0.9, "effective_density_of_valence_states_at_300_K_per_cm3": 2.2e+19, "valence_top_at": "near k = (0.99, 0.14, 0)", "distance_to_the_next_valence_band_eV": 0.4}, "structure": {"cell": {"a": 17.068, "b": 4.123, "c": 8.622, "beta": 120.14}, "sites": [["Ba", "2a", 0, 0, 0], ["Sr", "4i", 0.115, 0, 0.6494], ["Al", "4i", 0.3287, 0, 0.6212], ["As", "4i", 0.2243, 0, 0.2807], ["As", "4i", 0.4831, 0, 0.6907]], "relaxed_in": "r²SCAN+rVV10", "starting_structure": "a calculated one from the Alexandria database"}, "ground_state": {"method": "r²SCAN+rVV10", "program": "dft", "energy_above_hull_meV_per_atom": 112, "magnetic_order": "none"}, "notes_on_the_results": {"notes": ["The remaining notes are on the crystal's structure and ground state.", "At its size, the gap in r²SCAN+rVV10 is typically 20 to 40% too narrow, by our tests, and can be under half the real one."]}, "run_times": {"this_property": ["r²SCAN+rVV10 single point with band energies, 5 runs (9 atoms, 96 k-points): from 15 s (bands at 255 k-points) to 30 s (bands at 320 k-points) on 16 vCPUs (Intel Xeon), summing to 1.8 min.", "r²SCAN+rVV10 single point with band energies, 2 runs (9 atoms, 96 k-points): 18 s (bands at 1 k-point) and 21 s (bands at 21 k-points) on 4 vCPUs (Intel Xeon).", "BoltzTraP2, band interpolation and Boltzmann transport (9 atoms, 4 bands, 584 irreducible k-points): 37 s on 4 vCPUs (AMD EPYC).", "Together these used 34 vCPU-minutes."]}}